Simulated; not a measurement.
{"formula": "K2PuS3", "space_group": "C2/m", "property": "effective masses", "method": {"name": "r²SCAN+rVV10 without spin–orbit coupling or phonons, as the bare bands' conductivity masses, averaged over each edge's carriers at 300 K", "program": "The DFT code and BoltzTraP2 26.3.1"}, "notes": ["A carrier's mass is the harmonic mean over directions.", "The distance to the next band is the least at one k-point, among the states within 0.1 eV of the edge.", "A density-of-states mass is that of one band with both spins which would hold as many carriers.", "The moments are held in their order, which a real crystal may have lost at 300 K. Another order, even of nearly the same energy, can halve or double a heavy mass.", "Values are capped at 50 mₑ. A heavier mass is only rough, and the interpolation's noise can make it far too light.", "In reality an actinide's 5f bands are much changed by spin–orbit coupling and by correlation, which are left out, so the figures for any edge that is made of them are only a rough guide.", "Coordinates of k are in the reciprocal axes of the conventional cell.", "The remaining notes are on the crystal's structure and ground state.", "A partly filled 5f shell has several states in r²SCAN, and a calculation can end in one that is up to 0.1 eV per atom above the lowest, with another gap and another ranking of the magnetic orders.", "r²SCAN puts the filled 5f levels of plutonium too high and the empty ones too low, so the real gap may be much wider than r²SCAN's.", "With spin–orbit coupling a gap in r²SCAN+rVV10 is usually too narrow, so it needn't be nearer the real one than the gap without.", "r²SCAN+rVV10 can choose the wrong magnetic order, or give one to a crystal that really has none."], "caution": "Some of these results are doubtful; see the notes after them.", "structure": {"cell": {"a": 7.192, "b": 12.566, "c": 7.614, "beta": 108.89}, "sites": [["K", "2a", 0, 0, 0], ["K", "2d", 0, 0.5, 0.5], ["K", "4g", 0, 0.3465, 0], ["Pu", "4h", 0, 0.1677, 0.5], ["S", "4i", 0.196, 0, 0.7036], ["S", "8j", 0.2429, 0.1876, 0.2917]], "relaxed_in": "r²SCAN+rVV10", "starting_structure": "a calculated one from the Alexandria database"}, "values": {"electron_mass_mₑ": 12, "electron_masses_by_direction_mₑ": {"along a": 5.4, "along b": 20, "normal to the ab plane": "over 50"}, "electron_density_of_states_mass_mₑ": 8.2, "effective_density_of_conduction_states_at_300_K_per_cm3": 5.9e+20, "conduction_bottom_at": "Γ", "distance_to_the_next_conduction_band_of_its_spin_eV": 0.03, "distance_to_the_conduction_bottom_of_the_other_spin_eV": 1.32, "hole_mass_mₑ": 3.9, "hole_masses_by_direction_mₑ": {"along b": 1.8, "at 9° from a": 6.8, "at 9° from the normal to the ab plane": 13}, "hole_density_of_states_mass_mₑ": 3.0, "effective_density_of_valence_states_at_300_K_per_cm3": 1.3e+20, "valence_top_at": "zone-boundary point k = (0, 1, 0)", "distance_to_the_next_valence_band_of_its_spin_eV": 0.01, "distance_to_the_valence_top_of_the_other_spin_eV": 0.73}, "ground_state": {"method": "r²SCAN+rVV10", "program": "dft", "energy_above_hull_meV_per_atom": 0, "magnetic_order": "ferromagnetic", "kind_of_order_is_decided_in_this_method": false}, "notes_on_the_results": {"notes": ["Electrons, whose edge lies at Γ: 5.38 mₑ along a, 20.1 along b and 120 normal to the ab plane, with a harmonic mean of 12.3. Their density-of-states mass, that of one band with both spins which would hold as many carriers as all their valleys do, is 8.22 mₑ. At the edge's own wavevector, the next band of its spin lies 0.11 eV higher. Among the states within 0.1 eV of the edge, that vertical distance falls to about 0.03 eV. The other spin's edge lies about 1.32 eV higher.", "The gap of these bands, 0.63 eV, is well under HSE06's, 1.62, so their edges may be other states than the real ones, or have other shapes.", "The remaining notes are on the crystal's structure and ground state.", "The ground state's moments on plutonium are the spins alone, without the orbital moments that spin–orbit coupling brings. The real moments on plutonium, and their order, may be quite different, or they may vanish.", "The magnetic order is undecided, since the lowest states are too close to rank with confidence."], "on_the_method": {"known_error": "We have no test on magnets or on bands as narrow as its electrons' and holes', whose masses depend strongly on the functional, and whose real carriers often hop as small polarons."}}, "run_times": {"this_property": ["r²SCAN+rVV10 single point with band energies, 7 runs (12 atoms, 160 k-points, spin-polarised): from 59 s (bands at 271 k-points) to 2.9 min (bands at 291 k-points) on 16 vCPUs, summing to 12 min.", "BoltzTraP2, band interpolation and Boltzmann transport (12 atoms, 9 bands, 586 irreducible k-points): 27 s on 4 vCPUs (AMD EPYC).", "Together these used 3.2 vCPU-hours."]}}